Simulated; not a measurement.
{"formula": "LaCrTeO6", "space_group": "P-31c", "property": "surface energy and band edges", "of": {"face": "(1 0 -1 2)", "termination": "2 O, with 2 O at 0.15 Å and CrTe at 0.58 Å beneath it as cut"}, "method": {"name": "r²SCAN+U (U = 1 eV on Cr) on a slab, with HSE06 for the band edges that are marked so", "program": "dft", "known_error": "Magnets with a gap are untested, and on ten faces of other crystals ionisation energies were on average 0.8 eV too low in r²SCAN and 0.4 eV off in HSE06, and up to 1.7 and 1.1 too low. No slab in those tests had a U."}, "notes": ["The slab was started in the crystal's magnetic order, and no other was tried at the face.", "The band edges are the crystal's own, and leave out the face's states in the gap.", "The moments are sizes, for each element's outermost atoms, however deep those lie. Each is within a sphere whose radius is about 0.4 of its atom's shortest bond, so a change in that bond at the face changes the value by that alone.", "The cut breaks 5.6 La–O (2.45 Å), 2.8 Cr–O (1.99 Å) and 2.8 Te–O (1.93 Å) bonds per nm², for the two new faces together.", "With a U, the d or f electrons at a face may have several states, and no other was sought.", "The slab is bare and stoichiometric. A learned potential (PET-OMat) chose its cut and starting positions, from which r²SCAN+U relaxed it, with its middle held. A reconstruction may have been missed.", "The values leave out spin–orbit coupling.", "The remaining notes are on the crystal's structure and ground state.", "In our tests on oxides, the gap in r²SCAN with a U missed measured ones by 0.5 eV on average, and was about as often too wide as too narrow.", "r²SCAN+U can choose the wrong magnetic order, or give one to a crystal that really has none."], "values": {"surface_energy_J_per_m2": 1.18, "ionisation_energy_eV": 6.38, "electron_affinity_eV": 3.16, "ionisation_energy_hse06_eV": 7.31, "electron_affinity_hse06_eV": 2.81, "gap_at_face_eV": 1.03, "filled_surface_states_above_valence_top_eV": 1.14, "empty_surface_states_below_conduction_bottom_eV": 1.05, "tensile_surface_stress_averaged_over_directions_N_per_m": 1.0, "outer_atoms_move_out_from_slab_middle_A": {"O": -0.02}, "moment_within_spheres_of_topmost_atoms_μB": {"Cr": 2.29}, "their_moment_within_spheres_in_the_crystal_μB": {"Cr": 2.43}}, "structure": {"cell": {"a": 5.173, "c": 10.422}, "sites": [["La", "2b", 0, 0, 0], ["Cr", "2c", "1/3", "2/3", 0.25], ["Te", "2d", "2/3", "1/3", 0.25], ["O", "12i", 0.0089, 0.3757, 0.6462]], "relaxed_in": "r²SCAN+U (U = 1 eV on Cr)", "starting_structure": "a calculated one from the Materials Project", "slab": {"atoms": 108, "thickness_A": 20.4, "surface_cell": {"a": 5.17, "b": 13.74, "gamma": 90.0}}}, "ground_state": {"method": "r²SCAN+U", "program": "dft", "energy_above_hull_meV_per_atom": 0, "magnetic_order": "antiferromagnetic"}, "run_times": {"this_property": ["The learned potential PET-OMat, first guess at the structure, which DFT may not use (36 atoms): 10 s on 4 vCPUs (Intel Xeon).", "The learned potential PET-OMat, screening and relaxations of candidate slabs, 4 runs: from 92 s (at most 96 atoms, 1 face) to 18 min (at most 200 atoms, 9 faces) on 16 vCPUs, summing to 25 min.", "r²SCAN+U relaxation in a fixed cell, 6 runs (8 k-points, spin-polarised, cell with vacuum): from 62 s (36 atoms, 8 steps) to 5.8 min (108 atoms, 8 steps) on 16 vCPUs (AMD EPYC), summing to 17 min.", "r²SCAN+U single point, 12 runs (spin-polarised): from 13 s (36 atoms, 24 k-points) to 2.3 min (108 atoms, 8 k-points, cell with vacuum) on 16 vCPUs (AMD EPYC), summing to 10 min.", "r²SCAN+U single point with band energies, 5 runs (spin-polarised): from 9 s (36 atoms, 18 k-points, bands at 1 k-point) to 6.6 min (108 atoms, 8 k-points, bands at 22 k-points, cell with vacuum) on 16 vCPUs (AMD EPYC), summing to 16 min.", "HSE06 single point with band energies (36 atoms, 18 k-points, bands at 5 k-points, spin-polarised): 93 s on 16 vCPUs (AMD EPYC).", "HSE06 single point, 2 runs (spin-polarised, cell with vacuum): 21 min (36 atoms, 6 k-points) and 63 min (72 atoms, 3 k-points) on 16 vCPUs (AMD EPYC).", "HSE06 single point (72 atoms, 6 k-points, spin-polarised, cell with vacuum): 1.7 h on 32 vCPUs (AMD EPYC).", "Together these used 95 vCPU-hours.", "These runs were for 3 cuts of its faces together."]}}